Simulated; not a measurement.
{"formula": "Ag7VF12", "space_group": "R-3", "property": "Bader charges", "method": {"name": "r²SCAN, with Bader's analysis of the density", "program": "our DFT code", "known_error": "In our tests on over 100 crystals, our DFT code's and VASP's mean charges of an element differed by 0.01 e in the median, and by about 0.3 e at most, in perchlorates, where our DFT code's match a calculation with all the electrons."}, "notes": ["Sites are numbered by element in the order of the structure's list, and are given only where an element's atoms differ by 0.05 e or more.", "A Bader charge is not an oxidation state: in a salt it's usually smaller, and in an alloy it also counts how the atoms share the space.", "Our own script averages the atoms' charges, and gives any maximum of the density on a bond between two like atoms of a non-metal or metalloid to those atoms.", "The remaining notes are on the crystal's structure and ground state.", "r²SCAN can choose the wrong magnetic order, or give one to a crystal that really has none."], "caution": "The crystal's structure or ground state is in some doubt; see the notes after the results.", "values": {"mean_charges_e": {"Ag": 0.82, "V": 2.51, "F": -0.69}, "charges_of_unlike_sites_e": {"Ag1": 0.73, "Ag2": 0.83, "F1": -0.65, "F2": -0.72}, "mean_basin_volumes_Å3": {"Ag": 18.8, "V": 6.1, "F": 13.6}}, "structure": {"cell": {"a": 10.376, "c": 9.678}, "sites": [["Ag", "3a", 0, 0, 0], ["Ag", "18f", 0.0684, 0.4419, 0.8198], ["V", "3b", 0, 0, 0.5], ["F", "18f", -0.0506, 0.8368, 0.6052], ["F", "18f", 0.1261, 0.6774, 0.7755]], "relaxed_in": "r²SCAN", "starting_structure": "a calculated one from the Alexandria database"}, "ground_state": {"method": "r²SCAN", "program": "our DFT code", "energy_above_hull_meV_per_atom": 31, "magnetic_order": "ferrimagnetic", "kind_of_order_is_decided_in_this_method": false}, "notes_on_the_results": {"notes": ["The remaining notes are on the crystal's structure and ground state.", "The crystal's relaxation moved far from the starting structure.", "The magnetic order is undecided, since the lowest states are too close to rank with confidence.", "In r²SCAN, a gap as narrow as this crystal's is often half the real one, or less."]}, "run_times": {"this_property": ["Our DFT code, r²SCAN single point with Bader charges (20 atoms, 160 k-points, spin-polarised): 58 s on 16 vCPUs (AMD EPYC)."]}}